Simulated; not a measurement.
{"formula": "K3YNp2S6", "space_group": "C2/m", "property": "relaxed structure and formation energy", "method": {"name": "r²SCAN+rVV10", "program": "dft", "known_error": "On compounds of Pa to Cm in our tests, with or without rVV10, it missed over 50 measured formation enthalpies by 0.07 to 0.08 eV per atom and 147 volumes by 2.2% on average."}, "notes": ["A learned potential took the relaxation's first steps, and DFT finished it. No distortion of lower symmetry was looked for, except any that an order of spins or orbitals brings, so the crystal may be unstable against one.", "The values with spin–orbit coupling rest on a further run, with no atom moved and the spins started along c. All the others leave it out. With Pa to Cm we haven't tested the coupling's effect on the formation energy against measurement, and it can differ much between functionals and between programs.", "The hull is built from a list of measured and predicted phases of these elements, in the same method. Most of those were relaxed by a learned potential and then loosely by DFT, which in a few left the potential's cell as it was.", "In our tests the cohesive energies of 22 transition metals missed by 0.4 eV per atom on average, and a compound carries its elements' errors in proportion.", "In our tests the cohesive energies of Th to Cm missed by up to 1 eV per atom.", "A label such as K1 counts that element's sites, in the structure's order.", "The formation energy is relative to bcc K, hcp Y (ferromagnetic in r²SCAN+rVV10, unlike the real metal; the moments lower that metal by about 40 meV per Y atom), α-Np and orthorhombic S₈.", "Our list of phases has no other structure of this formula, so none was compared.", "A partly filled 5f shell has several states in r²SCAN, and a calculation can end in one that is up to 0.1 eV per atom above the lowest, with another gap and another ranking of the magnetic orders.", "The moments on neptunium are the spins alone, without the orbital moment, which opposes the spin and is usually as large or larger. The real moments on neptunium, and their order, may be quite different, or they may vanish.", "Neptunium has no stable isotope, so this crystal is radioactive.", "With spin–orbit coupling a gap in r²SCAN+rVV10 is usually too narrow, so it needn't be nearer the real one than the gap without.", "r²SCAN+rVV10 can choose the wrong magnetic order, or give one to a crystal that really has none."], "caution": "Some of these results are doubtful; see the notes after them.", "values": {"formation_energy_eV_per_atom": -2.029, "energy_above_hull_meV_per_atom": 0, "cohesive_energy_eV_per_atom": 4.98, "band_gap_eV": 0.64, "gap_is_direct": false, "least_direct_gap_eV": 0.86, "density_g_per_cm3": 4.55, "volume_Å3_per_atom": 26.52, "magnetic_order": "ferromagnetic", "kind_of_order_is_decided_in_this_method": false, "net_moment_μB_per_formula_unit": 8.0, "formation_energy_with_spin_orbit_eV_per_atom": -1.997, "band_gap_with_spin_orbit_eV": 0.43, "dimensions_of_bonding": 3, "is_polar": false, "nearest_neighbours_Å": {"Y–S": 2.77, "Np–S": 2.82, "K–S": 3.17}, "neighbours": {"K1": "6 S (4 at 3.17 and 2 at 3.22 Å) [KS₆ octahedron, angles 79 to 101°]", "K2": "6 S (2 at 3.17, 2 at 3.18 and 2 at 3.22 Å) [KS₆ octahedron, angles 79 to 100°]", "Y": "6 S at 2.77 Å [YS₆ octahedron, angles 86 to 94°]", "Np": "6 S (4 at 2.82 and 2 at 2.83 Å) [NpS₆ octahedron, angles 84 to 95°]", "S1": "1 Y at 2.77 Å, 2 Np at 2.82 Å and 3 K (2 at 3.18 and 1 at 3.22 Å)", "S2": "1 Y at 2.77 Å, 2 Np at 2.82 and 2.83 Å and 3 K (2 at 3.17 and 1 at 3.22 Å)"}, "lowest_mixture_of_other_formulas": [{"formula": "KNpS2", "space_group": "R-3m", "share_of_atoms": 0.667, "formation_energy_eV_per_atom": -1.941, "structure_is_from": "Alexandria"}, {"formula": "KYS2", "space_group": "R-3m", "share_of_atoms": 0.333, "formation_energy_eV_per_atom": -2.206, "structure_is_from": "the Materials Project"}], "energy_above_that_mixture_meV_per_atom": 0}, "structure": {"cell": {"a": 7.117, "b": 12.327, "c": 7.632, "beta": 108.11}, "sites": [["K", "2a", 0, 0, 0], ["K", "4g", 0, 0.3328, 0], ["Y", "2d", 0, 0.5, 0.5], ["Np", "4h", 0, 0.1666, 0.5], ["S", "4i", 0.2418, 0, 0.7065], ["S", "8j", 0.2324, 0.3364, 0.7065]], "relaxed_in": "r²SCAN+rVV10", "before_relaxation": {"source": "a calculated one from the Alexandria database", "space_group": "C2/m", "cell": {"a": 7.069, "b": 12.244, "c": 7.734, "beta": 107.74}, "sites": [["K", "2a", 0, 0, 0], ["K", "4g", 0, 0.3339, 0], ["Y", "2d", 0, 0.5, 0.5], ["Np", "4h", 0, 0.1667, 0.5], ["S", "4i", 0.2339, 0, 0.7016], ["S", "8j", 0.2339, 0.3334, 0.7018]]}}, "notes_on_the_results": {"notes": ["Through its 6 S, Y shares edges with 6 Np. Through its 6 S, Np shares edges with 3 Y and 3 Np. That count leaves out K.", "The magnetic order is undecided, since the lowest states are too close to rank with confidence.", "The gap depends on the order: in r²SCAN+rVV10 and on the same k-points, another state, with opposed spins and no net moment, has a gap that is 0.15 eV wider.", "The band gap is indirect, from Γ to the zone-boundary point k = (0, 1, 0). Both edges of the gap belong to the majority spin. The least direct gap within one spin lies at the zone-boundary point k = (0, 1, 0). r²SCAN puts the filled 5f levels of neptunium too high and the empty ones too low, so the real gap may be much wider than r²SCAN's. Here k is in the reciprocal axes of the conventional cell.", "A run with spin–orbit coupling can settle in several states, so it was started both afresh and from the saved density of a run without the coupling. The start from the density gives the values with the coupling, since it ended 171 meV per Np atom below the fresh start, which had a gap of 0.06 eV. These starts can't rule out a still lower state. Each run that read the density was on the DFT code, and its time includes a repeat of the run that saved it."]}, "run_times": {"relaxation_and_ground_state": ["The learned potential PET-OMat, first guess at the structure, which DFT may not use (12 atoms): 10 s on 4 vCPUs (Intel Xeon).", "r²SCAN+rVV10 single point (12 atoms, 40 k-points, spin-polarised): 88 s on 4 vCPUs (Intel Xeon).", "r²SCAN+rVV10 single point, 16 runs (spin-polarised): from 28 s (24 atoms, 32 k-points, light settings) to 1.8 min (24 atoms, 80 k-points) on 16 vCPUs (Intel Xeon), summing to 15 min.", "r²SCAN+rVV10 relaxation (12 atoms, 4×4×4 k-mesh, spin-polarised, 6 steps): 2.6 min on 16 vCPUs (Intel Xeon).", "r²SCAN+rVV10 single point with band energies, 4 runs (12 atoms, spin-polarised): from 31 s (160 k-points, bands at 10 k-points) to 72 s (160 k-points, bands at 27 k-points) on 16 vCPUs, summing to 3.5 min.", "r²SCAN+rVV10+SOC single point with band energies, 2 runs (12 atoms, 36 k-points): 3.8 min (bands at 12 k-points) and 12 min (with a search for the band edges over many further k-points) on 16 vCPUs (Intel Xeon).", "r²SCAN+rVV10+SOC single point with band energies, 2 runs (12 atoms, 36 k-points): 22 min (bands at 12 k-points) and 33 min (with a search for the band edges over many further k-points) on 4 vCPUs (Intel Xeon).", "Together these used 14 vCPU-hours."]}}